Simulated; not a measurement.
{"formula": "BaPdZrSe3", "space_group": "P2_1/m", "property": "plasma frequency and Fermi velocity", "method": {"name": "r²SCAN+rVV10", "program": "The DFT code and BoltzTraP2 26.3.1", "known_error": "In our tests on 28 metals, its plasma frequencies missed the measured ones by 13% in the median and were mostly too high, most of all in the magnets Fe and FeSn, at 1.7 and 2.6 times the measured."}, "notes": ["BoltzTraP2 interpolated the bands from 512 irreducible k-points. The sums over the Fermi surface are at 300 K, without spin–orbit coupling. The plasma frequency is Drude's, unscreened. All electrons are taken to have one mean free path λ, which isn't calculated. Correlations that make electrons heavier are left out."], "caution": "Some of these results are doubtful; see the notes after them.", "structure": {"cell": {"a": 7.977, "b": 3.989, "c": 9.768, "beta": 109.72}, "sites": [["Ba", "2e", 0.2513, 0.25, 0.2874], ["Pd", "2e", 0.0807, 0.25, 0.6142], ["Zr", "2e", 0.7071, 0.25, 0.1746], ["Se", "2e", 0.0844, 0.25, 0.8707], ["Se", "2e", 0.551, 0.25, 0.8708], ["Se", "2e", 0.728, 0.25, 0.4467]], "relaxed_in": "r²SCAN+rVV10", "starting_structure": "a calculated one from the Alexandria database"}, "values": {"plasma_frequency_eV": 0.54, "rms_fermi_velocity_1e5_m_per_s": 2.21, "resistivity_times_mean_free_path_1e-16_ohm_m2": 404, "lowest_plasma_frequency_eV": 0.33, "highest_plasma_frequency_eV": 0.73, "resistivity_times_mean_free_path_along_best_axis_1e-16_ohm_m2": 226, "resistivity_times_mean_free_path_along_worst_axis_1e-16_ohm_m2": 900}, "ground_state": {"method": "r²SCAN+rVV10", "program": "dft", "energy_above_hull_meV_per_atom": 22, "magnetic_order": "none"}, "notes_on_the_results": {"notes": ["The plasma frequency is 0.73 eV along b, 0.46 normal to the bc plane and 0.33 along c, with a root mean square of 0.54. On their own k-mesh, these sums have 0.055 states per eV and atom at the Fermi level.", "The resistivity times λ is 226 × 10⁻¹⁶ Ω m² along b, 533 normal to the bc plane and 900 along c, with a harmonic mean of 404.", "In this method it has few carriers, whose number rests on a slight overlap of the bands, so these figures are only rough.", "The remaining notes are on the crystal's structure and ground state.", "The ground state's bands, in r²SCAN+rVV10, touch or overlap only slightly, and that functional can close a real gap."]}, "run_times": {"this_property": ["r²SCAN+rVV10 single point with band energies, 5 runs (12 atoms, 160 k-points): from 17 s (bands at 215 k-points) to 24 s (bands at 512 k-points) on 16 vCPUs (AMD EPYC), summing to 1.7 min.", "BoltzTraP2, band interpolation and Boltzmann transport, 3 runs (12 atoms, 4 bands): from 2 s (74 irreducible k-points) to 3 s (512 irreducible k-points) on 4 vCPUs (AMD EPYC), summing to 7 s.", "Together these used 28 vCPU-minutes."]}}